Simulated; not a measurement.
{"step": "CH3CC* → CH2CC* + H*", "face": "ScSi(010)", "about": "Part of a network of reactions for the thermal atomic layer deposition of ScSi on itself. The slab was cut from the crystal at rev-vdW-DF2's lattice (a = 3.975, b = 9.870, c = 3.658 Å), and is 7.6 Å thick, with its lowest 50% of atoms held and Sc and Si outermost. In rev-vdW-DF2 it had the lowest surface energy of 26 endings of 9 low-index faces that aren't polar, each in its smallest cell, at chemical potentials midway between those of the film's equilibria with its two neighbouring solids. In rev-vdW-DF2's tests of this slab with Cl, CO and an adatom, a finer k-mesh than the energies' moved an energy of adsorption by up to 0.01 eV (0.6%), a wider cell (where the site was the same) by 0.007 eV (0.3%), and more held layers by 0.02 eV (1.1%), where the percentages are of those energies' mean size. Its low work function can bring the program's warning of density in the vacuum, but 7.5 Å more vacuum moved the energies of HN(CH₃)₂, CH₃ and Br by at most 0.001 eV (0.1% of their binding).", "method": "Plane-wave PAW DFT in our DFT code. rev-vdW-DF2 made the structures and vibrations, from starts that learned potentials proposed, and r²SCAN+rVV10, optB88-vdW and RPBE are single points on those structures. optB88-vdW is close kin to rev-vdW-DF2, so their agreement shows little, and RPBE has no dispersion, so it binds large fragments too weakly. A star marks what is adsorbed. Each fragment is alone in its cell on a clean face, where a film that grows is crowded and rough. Energies are electronic, with no zero-point energy unless they say so. The slab is Sc32Si32, with its lowest 32 atoms held, in a cell of 1.16 nm² by 25 Å, with a dipole correction. Its k-mesh is 2×2 shifted for structures and 3×3 for energies, which are extrapolated from a Gaussian smearing of 0.2 eV. Each energy had a search for lower electronic states. rev-vdW-DF2's also tested for a magnet, and the other methods have spin only where it found one. Wavenumbers are with the slab held still, so by the reduced mass the stretch of a bond to one of its atoms is too low, by up to about half where that atom is much the lighter. Reactants and products are each at their lowest found, and apart, from runs that aren't among those timed here. Atoms count as bonded within 1.22 times the sum of their covalent radii plus 0.1 Å, and hollows of different stacking aren't told apart.", "search": "The learned potential PET-MAD began 18 scans and 40 guesses with the bonds half made, and refined the lowest, which it also tried at 24 other places. Another learned potential climbed from 32 copies of the lowest tops. DFT tried 4 of the lowest paths, and a lower one may exist. Moves between sites and conformers are taken to be faster than the step. One calculator jumped between all these structures, which is the likely cause of any warning on its trajectory's energy.", "known_errors": ["Against 15 barriers of small molecules on Ru, Rh, Ir and NiAl, derived from measurements (three are those of functionals that match molecular beams, one of them RPBE), the mean absolute error was 0.41 eV (46% of the mean size) in rev-vdW-DF2, 0.50 (55%) in r²SCAN+rVV10, 0.35 (39%) in optB88-vdW and 0.16 (18%) in RPBE. On average rev-vdW-DF2 put the 7 from the gas 0.56 eV (77%) too low, the 5 splittings on the surface 0.29 eV (31%) too low and the 3 recombinations 0.28 eV (22%) too high. In rev-vdW-DF2, 29 differences between them of over 0.2 eV (0.87 on average) were 58% off, and 86% had the right sign. So rev-vdW-DF2 missed our pass mark (0.2 eV and 25%, with differences under 50% off and 85% right in sign). RPBE met it. Trends between faces are barely tested. No measured case had a halogen, a precursor or a large ligand, or was on Mo or a silicide.", "A random 162 steps were searched again on PET-MAD alone, about three times as hard and from another seed. In rev-vdW-DF2 its top was over 0.1 eV lower (about 14% of a typical barrier) in 24, and that much higher in 11. Only 10 of the lower ones were converged saddles that lead to the products, and those were at most 0.5 eV lower.", "As a test of the program alone, VASP made r²SCAN+rVV10 single points on the same structures for 1099 steps of smaller fragments without spin. Its barriers differed from our DFT code's by a mean 0.004 eV (0.6% of their mean size), and by at most 0.03."], "outcome": "The top is a saddle that was converged on DFT's forces, with a negative curvature along its mode. DFT relaxations from its two sides gave the structures before and after it. Those could stop at 0.05 eV/Å, so either may be a shelf and no true minimum.", "top_above_the_reactants_eV": {"rev-vdW-DF2": 0.82, "r²SCAN+rVV10": 0.86, "optB88-vdW": 0.81, "RPBE": 0.98, "range": "0.17 eV, 20% of their mean size (0.05 eV without RPBE)"}, "reaction_energy_eV": {"rev-vdW-DF2": -0.18, "r²SCAN+rVV10": -0.21, "optB88-vdW": -0.22, "RPBE": -0.04, "range": "0.18 eV, 111% of their mean size (0.04 eV without RPBE)", "signs": "agree"}, "rates": {"about": "By transition-state theory, at kT/h over the highest in free energy of the top and the two sides, with no tunnelling, diffusion or count of equivalent paths. Where two fragments meet, a constant is per site, and is to be multiplied by both coverages. The adsorbate's atoms vibrate harmonically on a rigid slab, with imaginary modes and those under 50 cm⁻¹ raised to that, which understates the entropy of what is loosely bound.", "°C": [200, 300, 400], "forward": {"rev-vdW-DF2_zero_point_change_to_the_top_eV": -0.15, "rev-vdW-DF2_prefactor_over_the_top_at_300_°C_per_s": "5.8e+11", "log10_rate_constant_per_s": {"rev-vdW-DF2": [4.6, 5.9, 6.8], "r²SCAN+rVV10": [4.2, 5.5, 6.5], "optB88-vdW": [4.7, 6.0, 6.9], "RPBE": [2.9, 4.5, 5.6], "range": [1.8, 1.5, 1.3], "range_without_RPBE": [0.5, 0.5, 0.4]}}, "backward": {"rev-vdW-DF2_zero_point_change_to_the_top_eV": -0.02, "rev-vdW-DF2_prefactor_over_the_top_at_300_°C_per_s": "8.7e+12", "log10_rate_constant_per_s": {"rev-vdW-DF2": [2.4, 4.3, 5.6], "r²SCAN+rVV10": [1.7, 3.7, 5.1], "optB88-vdW": [2.1, 4.0, 5.4], "RPBE": [2.1, 4.1, 5.4], "range": [0.7, 0.6, 0.5], "range_without_RPBE": [0.7, 0.6, 0.5]}}}, "in_rev-vdW-DF2": {"apart": {"CH3CC*": "C to 3 Sc and 1 Si; C to 2 Sc", "CH2CC*": "C to 3 Sc and 1 Si; C to 2 Sc; C to 1 Sc", "H*": "H to 2 Sc"}, "along_the_path": {"before": {"eV_against_the_top_on_the_structures_mesh": -0.81, "parting_C3–H6_Å": 1.11, "bonded": "C to 3 Sc and 1 Si; C to 2 Sc"}, "top": {"eV_against_the_top_on_the_structures_mesh": 0.0, "parting_C3–H6_Å": 1.8, "bonded": "C to 3 Sc and 1 Si; C to 2 Sc; C to 1 Sc; H to 1 Sc"}, "after": {"eV_against_the_top_on_the_structures_mesh": -0.79, "parting_C3–H6_Å": 3.04, "bonded": "C to 2 Sc and 1 Si; C to 2 Sc; C to 1 Sc; H to 2 Sc"}}, "at_the_top": {"bonds_to_the_slab_Å": {"C1–Si(s)": [1.88], "C1–Sc(s)": [2.35, 2.61, 2.63], "C2–Sc(s)": [2.29, 2.36], "C3–Sc(s)": [2.55], "H6–Sc(s)": [1.92]}, "own_bonds_Å": {"C1–C2": 1.43, "C2–C3": 1.4, "C3–H4": 1.1, "C3–H5": 1.09}, "bader_charge_e": -2.43, "bader_charges_e": {"C1": -1.44, "C2": -0.54, "C3": -0.1, "H4": 0.01, "H5": 0.02, "H6": -0.39}, "work_function_eV": {"clean": 2.93, "with_it": 3.42}, "d_band_centre_of_the_bonded_atoms_when_clean_eV": 1.38, "largest_move_of_a_slab_atom_Å": 0.48, "wavenumbers_cm-1": "780i 134 188 221 269 348 386 441 573 868 922 982 1048 1306 1349 1436 2964 3059", "structure_Å": "C1 0.00 0.00 0.97; C2 1.03 -0.74 1.63; C3 1.95 -0.32 2.61; H4 1.75 0.56 3.22; H5 2.59 -1.06 3.09; H6 3.36 0.56 1.94; Si(s) 0.25 -0.02 -0.90; Sc(s) 0.02 2.48 0.08; Sc(s) -2.20 -0.05 0.12; Sc(s) 0.49 -2.45 0.21; Sc(s) 2.77 -0.03 0.21"}}, "run_times": ["a search for a fragment's poses with the learned potential PET-MAD (70 atoms): 551 s on 16 vCPUs (Intel Xeon).", "a search for a step's saddles with the learned potential PET-MAD (70 atoms): 563 s on 16 vCPUs (AMD EPYC).", "rev-vdW-DF2 search for a saddle and its ends in our DFT code, with the learned potential PET-MAD choosing the steps, 2 runs (70 atoms): 469 to 759 s each on 16 vCPUs (AMD EPYC, Intel Xeon).", "rev-vdW-DF2 relaxation of a slab in our DFT code (64 atoms): 66 s on 16 vCPUs (Intel Xeon).", "rev-vdW-DF2 single point on a slab in our DFT code, with a search for lower electronic states, 3 runs (64 to 70 atoms): 26 to 283 s each on 16 vCPUs (AMD EPYC, Intel Xeon).", "r²SCAN+rVV10 single point on a slab in our DFT code, with a search for lower electronic states, 2 runs (64 to 70 atoms): 99 to 102 s each on 16 vCPUs (AMD EPYC).", "optB88-vdW single point on a slab in our DFT code, with a search for lower electronic states, 2 runs (64 to 70 atoms): 34 to 58 s each on 16 vCPUs (AMD EPYC).", "RPBE single point on a slab in our DFT code, with a search for lower electronic states, 2 runs (64 to 70 atoms): 32 to 48 s each on 16 vCPUs (AMD EPYC, Intel Xeon).", "searches for saddles and their ends with a learned potential, and not DFT (70 atoms): 20 s on one shared H100.", "rev-vdW-DF2 force constants of an adsorbate by finite differences in our DFT code (70 atoms): 390 s on 16 vCPUs (AMD EPYC)."]}